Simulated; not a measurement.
{"formula": "BaLaMnSe4", "space_group": "Cmcm", "property": "magnetocrystalline anisotropy and orbital moments", "method": {"name": "r²SCAN with spin–orbit coupling, in the projected form, by second variation, summed by tetrahedra", "program": "dft", "known_error": "On 20 ferromagnetic metals in our tests, given their measured structures and orders, it had the measured easy direction for 16 and the anisotropy constant within a factor of two for 10, but another order can reverse its sign. r²SCAN has no unique form for spins that can tilt. On 60 random magnets with small cells, in the DFT code but with smearing, older PAW data and coarser k-meshes, the spin–orbit part in its multicollinear form, which we trust less, differed from the projected form's by a median of 21%, and had the other sign for 6. In the projected form, second variation came within 10% of self-consistent runs for 56 of the 58 of those that had both."}, "notes": ["The anisotropy is for 0 K, and includes the dipolar energy. We haven't tested the orbital moments against measurements.", "An element's sites are numbered as they come in the structure.", "The remaining notes are on the crystal's structure and ground state.", "Without a U, r²SCAN+rVV10 can turn an insulating sulfide or selenide with moments into a metal, as r²SCAN did GaV₄S₈ in our tests, though most such metals had no gap in HSE06 either.", "r²SCAN+rVV10 can give a metal moments that are too large, or that the real one lacks, and can choose the wrong order."], "caution": "Some of these results are doubtful; see the notes after them.", "structure": {"cell": {"a": 6.85, "b": 15.811, "c": 6.919}, "sites": [["Ba", "4c", 0, 0.1076, 0.25], ["La", "4c", 0, 0.3828, 0.25], ["Mn", "4c", 0, 0.752, 0.25], ["Se", "4c", 0, 0.571, 0.25], ["Se", "4c", 0, 0.9118, 0.25], ["Se", "8d", 0.25, 0.25, 0]], "relaxed_in": "r²SCAN+rVV10", "starting_structure": "a calculated one from the Alexandria database"}, "values": {"anisotropy_constant_MJ_per_m3": 0.035, "anisotropy_energy_meV_per_magnetic_atom": 0.041, "easy_axis": "b", "hard_axis": "a", "direction_is_clear_of_the_k_point_error": false, "spin_magnetisation_T": 0.25, "orbital_moments_μB": {"spins along b": {"La": -0.001, "Mn": 0.028, "Se2": 0.002, "Se3": 0.009}, "spins along c": {"La": -0.005, "Mn": 0.021, "Se2": 0.014, "Se3": 0.005}}}, "ground_state": {"method": "r²SCAN+rVV10", "program": "dft", "energy_above_hull_meV_per_atom": 112, "magnetic_order": "ferromagnetic"}, "notes_on_the_results": {"notes": ["Spin–orbit coupling is added to the collinear state by second variation. In r²SCAN the spin moments within atomic spheres are Mn 3.74, Se2 −0.05 μB.", "The easiest direction comes out as b. Spins along c cost 0.041 meV per magnetic atom more, and along a, the hardest, 0.164. The barrier between the first two is K = 0.0349 MJ/m³, to within about 0.0177 from the k-points and how they are summed. K is too near its error, so which direction is easier isn't settled.", "In meV per magnetic atom, the energy along c less that along b is made of +0.085 from spin–orbit coupling in second variation with smearing, −0.020 from removing the smearing and −0.023 from the dipolar fields between the atoms (without a sample's shape). Half the change in each element's spin–orbit energy is Ba +0.000, La −0.007, Mn +0.080, Se +0.020. That splits what two elements cause together equally between them, and would add up to the first part if second order were exact.", "Orbital moments are means over a site's atoms, projected on orthogonalised (Löwdin) atomic orbitals, in second variation, and positive where parallel to the atom's spin.", "The anisotropy field 2|K|/M would be 0.352 T and the hardness 0.84, but no field, magnetic hardness or energy product is given as a value, since K's sign isn't settled.", "The dipolar part is summed over the spin density of the run without spin–orbit coupling. It leaves out each atom's field on itself, taking an atom to be all the points that lie nearest to it. With touching spheres as the atoms, it would be −0.021 meV per magnetic atom, in place of −0.023.", "In its projected form, r²SCAN sees the spin density only along the direction that is being tested, so a tilt of the spins away from that direction has no exchange field.", "The finest k-mesh has 1,296 points. The directions' energies are summed on it by tetrahedra, which have no smearing but converge more slowly with the k-mesh. The density, the spin and orbital moments and the elements' shares have a Gaussian smearing of 0.1 eV. The PAW data and the cutoff, of 528 eV, are the defaults of the DFT code."]}, "run_times": {"this_property": ["r²SCAN single point (14 atoms, 162 k-points, spin-polarised): 31 s on 8 vCPUs (Intel Xeon).", "NumPy and SciPy, dipolar sum over the spin density: 8 s on 8 vCPUs (Intel Xeon).", "r²SCAN single point with force-theorem magnetic anisotropy, continued from the converged state (14 atoms, 162 k-points, 1,296-point k-mesh for the non-self-consistent bands, spin-polarised): 6.2 min on 8 vCPUs (Intel Xeon).", "Together these used 55 vCPU-minutes."]}}